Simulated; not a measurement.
{"formula": "ThFe4Al8", "space_group": "I4/mmm", "property": "phonon-limited electrical resistivity", "method": {"name": "Harmonic phonons and their coupling to each spin's electrons by linear response in PBEsol, without spin–orbit coupling, and then the Boltzmann equation with the spins held in the ground state's order, whose result our own script scales to the converged plasma energies", "program": "dft", "known_error": "It leaves out magnons and disorder of the spins, and in our tests it gave 0.24 to 0.79 times the measured resistivities of seven magnets that are ordered at 300 K, and Fe's current a polarisation of 21%, against 77% measured in a film (arXiv:2412.20531)."}, "notes": ["The mesh of phonons stands for a supercell 15 Å wide.", "The resistivity that is given without an axis is the inverse of the conductivity's mean over directions, any mean free path is a mean too, and each plasma energy a root mean square.", "Magnons and disorder of the spins are left out. They add to the resistivity and mix the two spins' currents, the more so the nearer the ordering temperature is, which isn't calculated here. Spin–orbit coupling, which mixes the spins, is left out too, and may matter with Th.", "A magnet's phonons are interpolated plainly, with no correction from the mesh for the Fermi surface, which can put λ a fifth or more off.", "These numbers are for spins that are held in order, which can itself make directions differ. If the real crystal orders only below 300 K, or not at all, then at 300 K its current isn't polarised, and any disordered moments may scatter more than the phonons do.", "It's in PBEsol since we don't run r²SCAN's linear response on magnets.", "The remaining notes are on the crystal's structure and ground state.", "r²SCAN can give a metal moments that are too large, or that the real one lacks, and can choose the wrong order."], "caution": "Some of these results are doubtful; see the notes after them.", "values": {"resistivity_300K_microohm_cm": 37, "resistivity_by_axis_300K_microohm_cm": {"a": 33, "c": 48}, "current_weighted_mean_free_path_300K_nm": 6.5, "size_of_the_currents_spin_polarisation_percent": 0, "largest_size_of_that_polarisation_along_any_direction_percent": 14, "carriers_by_spin": {"each": {"plasma_energy_eV": 1.9, "states_at_fermi_level_per_eV_per_atom": 0.26, "electron_phonon_coupling_lambda": 0.26, "transport_electron_phonon_coupling": 0.25}}}, "structure": {"cell": {"a": 8.841, "c": 5.008}, "sites": [["Th", "2a", 0, 0, 0], ["Fe", "8f", 0.25, 0.25, 0.25], ["Al", "8i", 0.3477, 0, 0], ["Al", "8j", 0.275, 0.5, 0]], "relaxed_in": "r²SCAN", "starting_structure": "a calculated one from the Materials Project"}, "ground_state": {"method": "r²SCAN", "program": "dft", "energy_above_hull_meV_per_atom": 0, "magnetic_order": "antiferromagnetic"}, "notes_on_the_results": {"notes": ["The values aren't for the structure given, but for the one to which it relaxes again in PBEsol, where its volume is 3.3% smaller. The moments within its atoms' spheres are 34% below the ground state's.", "The current is shared between the spins by Ziman's formula, as if only phonons scattered, and no collision flipped a spin. Its polarisation is then 0% in size in the mean over directions, and up to 14% along the best one. It has no sign, since neither spin is clearly the majority.", "Any mean free path isn't scaled to the converged plasma energies, and its convergence wasn't checked. With an eighth of the points on the mesh for the Fermi surface, the resistivity differs by up to 2%. For any spin that carries much of the current, the full mesh's density of states is within 3% of the converged one. The phonons' own mesh wasn't refined. The phonons were calculated directly at none of the wavevectors that would double the primitive cell, so an instability there could be missed."]}, "run_times": {"this_property": ["PBEsol single point (13 atoms, 45 k-points, spin-polarised): 7 s on 4 vCPUs (Intel Xeon).", "PBEsol single point (13 atoms, 500 k-points, spin-polarised): 16 s on 16 vCPUs (Intel Xeon).", "PBEsol relaxation (13 atoms, 180 k-points, spin-polarised, 6 steps): 13 s on 16 vCPUs (Intel Xeon).", "PBEsol DFPT electron–phonon coupling with its ground state and Boltzmann resistivity (13 atoms, 6×6×6 k-mesh, 3×3×3 q-mesh, 16×16×16 fine k- and q-mesh, spin-polarised): 99 min on 60 vCPUs (Intel Xeon).", "Together these used 99 vCPU-hours."]}}